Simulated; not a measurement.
{"material": "amorphous Ge₃₈Se₆₂", "family": "infrared chalcogenide glasses", "design": {"base": "Ge", "second": "Se", "second_percent": 62, "third": null, "third_percent": 0, "fourth": null, "fourth_percent": 0}, "nominal_atomic_percent": {"Ge": 38.0, "Se": 62.0}, "method": "A learned potential (a NEP) cooled 6 melts of about 100 atoms (starting temperature 1200 K) at 0.7 K/ps, under 0.3 GPa, and another, PET-MAD, annealed them. r²SCAN+rVV10 then relaxed each glass's atoms and volume at 0 K. The melts were cooled under a load, which was chosen to bring six trial glasses near their measured densities. So fast a quench leaves more disorder than a real glass has, and the composition may really crystallise or unmix. VASP then calculated the cells in r²SCAN+rVV10 at one k-point, without spin. A cell counts as relaxed if no force is over 0.15 eV/Å. A learned potential proposes how the ions follow a strain or a field, and directions in which it slides are pinned. That can leave one cell's modulus a fifth too high. The moduli are Voigt's averages, an upper bound. Neighbours are counted within 0.4 Å of the sum of their covalent radii but not across four-membered rings, and their means are over the atoms. The mean bond length averages each kind of bond's median. The formation energy is from the elements' crystals and molecules, whose runs had their own cutoff and k-meshes, with no correction. The electrons' responses are plain r²SCAN's. The spectrum is of independent electrons on a finer mesh, with the empty bands raised by HSE06's shift. Tauc's line is fitted where α is 100,000 to 400,000 per cm. The index is at 1550 nm, from that spectrum alone. The index leaves out the defects' absorption, below the Tauc gap or under 0.25 eV in r²SCAN. A nearly gapless cell's index can be a fifth from the others'.", "check_against_measurements": {"summary": "Against measurements on chalcogenide films and glasses, this method's mean error, and its root-mean-square error in a change, were: density 3% low and 4% (32 cases, and 1 with no value); Young's modulus 14% low and 20% (32 cases); index 7% high and 11% (18 cases); dielectric constant κ 4% high and 24% (8 cases, and 2 with no value); Tauc gap 22% low and 29% (27 cases). Over amorphous materials of all sorts, they were 1% high and 2% for 50 bond lengths, and 1% high and 13% for 53 coordination numbers. Between like materials the Tauc gap did no better than predicting no change. There were too few cases to judge dielectric constant κ. No formation energy or thermal conductivity was compared.", "properties": {"density": {"bar": "met", "least_change_taken_as_resolved": "10%"}, "Young's modulus": {"bar": "missed, with an error in a change of 20%, against a bar of 13% and 44% for predicting no change", "least_change_taken_as_resolved": "22%"}, "refractive index": {"bar": "missed, with an error in a change of 11%, against a bar of 3.5% and 22% for predicting no change", "least_change_taken_as_resolved": "13%"}, "mean bond length": {"bar": "missed, with an error in a change of 2.7% among films, against a bar of 2% and 22% for predicting no change", "least_change_taken_as_resolved": "4%"}, "mean coordination number": {"bar": "missed, with an error in a change of 13% (15% among films), against a bar of 10% and 69% for predicting no change", "least_change_taken_as_resolved": "17%"}}, "failed": {"Tauc gap, between like materials": "an error in a change of 29%, against a bar of 9% and 24% for predicting no change"}}, "remarks": ["Tauc's line is fitted to the cells' mean r²SCAN spectrum of independent electrons, raised by that much, where α is 100,000 to 400,000 cm⁻¹."], "density_g_per_cm3": {"mean": 4.409, "standard_error": 0.026, "cells": 6}, "youngs_modulus_gpa": {"mean": 21.789, "standard_error": 0.97, "cells": 6}, "refractive_index": {"mean": 2.715, "standard_error": 0.017, "cells": 4}, "static_dielectric_constant": {"mean": 11.619, "standard_error": 0.413, "cells": 4}, "tauc_gap_ev": {"mean": 1.292, "standard_error": 0.037, "cells": 4}, "mean_coordination": {"mean": 2.713, "standard_error": 0.004, "cells": 6}, "mean_bond_length_angstrom": {"mean": 2.398, "standard_error": 0.002, "cells": 6}, "formation_energy_ev_per_atom": {"mean": -0.187, "standard_error": 0.002, "cells": 6}, "reuss_lower_bound_on_youngs_modulus_gpa": 19.883, "neighbours": {"Ge": {"Ge": {"number": 0.167, "median_distance_angstrom": 2.556}, "Se": {"number": 3.482, "median_distance_angstrom": 2.394}}, "Se": {"Ge": {"number": 2.134, "median_distance_angstrom": 2.394}}}, "spectrum": {"note": "Near and below the gap it includes the defect states that so fast a quench leaves.", "photon_energy_ev": [0.3, 0.8, 1.3, 1.8, 2.3, 2.8, 3.3, 3.8, 4.3], "epsilon_2": [0.0, 0.0, 0.138, 0.961, 2.951, 4.67, 5.552, 6.467, 7.502]}, "notes_on_the_results": {"remarks": ["HSE06's highest filled and lowest empty levels at Γ, which may be a defect's, lie 1.58, 1.31, 1.27, 1.59 eV apart in the cells. It puts the six levels on each side of the gap 0.50 eV further apart, on average, than r²SCAN does.", "The cells' own indices are 2.706, 2.715, 2.760, 2.680, and those cells' mean density is 4.398 g/cm³."]}, "run_times": ["melt and quench on a learned NEP in LAMMPS, and an anneal on PET-MAD-S 1.6, 6 runs (100 atoms): 821 to 847 s each on 4 vCPUs (AMD EPYC).", "r²SCAN+rVV10 relaxation in VASP, 6 runs (100 atoms): 348 to 2,432 s each on 16 vCPUs (AMD EPYC, Intel Xeon).", "r²SCAN response to a field in VASP, 4 runs (100 atoms): 1,150 to 2,732 s each on 16 vCPUs (AMD EPYC, Intel Xeon).", "r²SCAN+rVV10 force constants in VASP, 4 runs (100 atoms): 336 to 607 s each on 16 vCPUs (AMD EPYC).", "r²SCAN+rVV10 elastic constants in VASP, 6 runs (100 atoms): 732 to 1,414 s each on 16 vCPUs (AMD EPYC, Intel Xeon).", "HSE06 levels in VASP, 4 runs (100 atoms): 154 to 227 s each on 16 vCPUs (AMD EPYC, Intel Xeon).", "r²SCAN optical spectrum in VASP, 4 runs (100 atoms): 423 to 670 s each on 16 vCPUs (AMD EPYC, Intel Xeon)."]}